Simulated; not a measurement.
{"material": "AlN with Zn on 4.17% of the cation sites and O on 4.17% of the anion sites, stress-free", "series": ["AlN with 2 X on cation sites and 2 O on anion sites, in a cell of 48 formula units, stress-free: the element X changes", "AlN with n Zn on cation sites and n O on anion sites, in a cell of 48 formula units, stress-free: the number n changes", "Wurtzites with 2 Zn on cation sites and 2 O on anion sites, in a cell of 48 formula units, stress-free: the host changes"], "method": "Plane-wave PAW DFT in our DFT code, with static nuclei, in a neutral periodic cell of 48 formula units, Al46Zn2N46O2. Structures were searched with the learned potential PET-MAD, which also proposed the steps, and relaxed on r²SCAN+rVV10's forces at the k-point (¼, ¼, ¼). Values in r²SCAN, PBEsol and LDA are each relaxed again in that functional, on its own lattice, and HSE06's are single points on the r²SCAN+rVV10 structures. Energies, gaps and charges are taken on four k-points that include Γ, after a search for lower electronic states, which also tries spin in the main method, and in the others if the gap is narrow. A gap is between the last filled and the first empty level there, a defect's included. The smooth cutoff is centred at 570 eV, or 510 eV in HSE06. The cell's size and c/a are free, and it keeps its hexagonal or cubic shape. The cations are in one fixed quasi-random arrangement. Coordinations are Hoppe's effective ones, with their weighted bond lengths. PET-MAD tried each compensating vacancy or guest anion on each site in turn, separately in each stress-free phase. The layered structure is the wurtzite's own cell, relaxed with each column's mean buckling held at zero, so it needn't be a minimum. Rock salt and zinc blende have a quasi-random arrangement of their own. Two cells' levels are lined up by the mean electrostatic potential at their N atoms. There is no vibrational, surface or interface energy.", "known_errors": ["The checks against measurements give mean differences, for r²SCAN+rVV10 unless another method is named. Our marks were set beforehand. A value's is in brackets, and changes between compositions or stresses have to be within 50% of their size, with 80% going the right way.", "The lattice constant a, against AlScN and GaScN films: 0.8% off on 13 values (mark 1%); the changes are 31% off; 9 of 9 go the right way. This met our marks.", "The ratio c/a, against AlScN, AlBN, GaScN and ZnMgO films: 0.9% off on 20 values (mark 1.5%); the changes are 33% off; 12 of 12 go the right way. This met our marks.", "The HSE06 gap, against AlScN, AlBN, AlYN and ZnMgO films: 12% off on 13 values (mark 10%); the changes are 39% off; 7 of 8 go the right way. This missed our marks.", "The dopant's share past which rock salt is lower than wurtzite, against where it first appears in films: 33% off on 4 values (mark 25%). This missed our marks. It's 49% against 35 to 40% in AlScN, 37% against 58% in ZnMgO, and 19% against 30% in AlCrN.", "Other dopants weren't checked, nor the effects of vacancies or strain.", "VASP's r²SCAN+rVV10 differs by 1% on 7 energies (of 339 meV per formula unit on average).", "In undoped crystals, on 33 energies (of 350 meV per formula unit on average), the differences from the RPA are 3% for r²SCAN+rVV10, 5% for r²SCAN, 9% for PBEsol, 6% for LDA and 4% for HSE06.", "A doped cell's stress-free phases are searched twice, the second time harder. So a lower form may remain.", "Another quasi-random arrangement of the dopants changed 36 energies between phases by 5% on average, and 27 meV per formula unit at most."], "energy_over_the_wurtzite_phase_meV_per_formula_unit": {"layered hexagonal (held flat)": {"r²SCAN+rVV10": 220.7, "r²SCAN": 230.7, "PBEsol": 189.2, "LDA": 186.5, "HSE06": 219.0, "methods_agree_on_the_sign": "yes"}, "rock salt": {"r²SCAN+rVV10": 316.1, "r²SCAN": 357.9, "PBEsol": 228.6, "LDA": 214.6, "HSE06": 309.6, "methods_agree_on_the_sign": "yes"}, "zinc blende": {"r²SCAN+rVV10": 43.7, "r²SCAN": 44.1, "PBEsol": 40.2, "LDA": 40.6, "HSE06": 48.4, "methods_agree_on_the_sign": "yes"}}, "lowest_of_these": {"r²SCAN+rVV10": "wurtzite", "r²SCAN": "wurtzite", "PBEsol": "wurtzite", "LDA": "wurtzite", "HSE06": "wurtzite"}, "changes": {"from": "AlN, stress-free", "the layered hexagonal (held flat) phase's energy over the wurtzite phase's, in meV per formula unit": {"r²SCAN+rVV10": 3.3, "r²SCAN": 3.3, "PBEsol": 4.5, "LDA": 5.3, "HSE06": 3.1, "methods_agree_on_the_sign": "yes"}, "the rock salt phase's energy over the wurtzite phase's, in meV per formula unit": {"r²SCAN+rVV10": 15.2, "r²SCAN": 15.7, "PBEsol": 19.9, "LDA": 20.6, "HSE06": 19.2, "methods_agree_on_the_sign": "yes"}, "the zinc blende phase's energy over the wurtzite phase's, in meV per formula unit": {"r²SCAN+rVV10": -4.2, "r²SCAN": -4.2, "PBEsol": -4.3, "LDA": -4.5, "HSE06": -3.9, "methods_agree_on_the_sign": "yes"}, "the wurtzite phase's gap, in eV": {"r²SCAN+rVV10": -0.51, "r²SCAN": -0.5, "PBEsol": -0.43, "LDA": -0.47, "HSE06": -0.44, "methods_agree_on_the_sign": "yes"}, "the wurtzite phase's last filled and first empty levels, in eV": {"HSE06": [0.16, -0.29]}}, "phases": {"wurtzite": {"search": "PET-MAD relaxed 171 starts, of which 171 kept this phase, and r²SCAN+rVV10 refined 17.", "r²SCAN+rVV10": {"a_A": 3.108, "c_A": 4.983, "c_over_a": 1.603, "mean_u": 0.381, "least_and_most_buckling_of_a_column_A": [0.55, 0.62], "volume_per_cation_site_A3": 20.84, "by_element": {"Al": {"coordination": 4.0, "bond_A": 1.886, "bader_charge_e": 2.5}, "Zn": {"coordination": 3.7, "bond_A": 1.994, "bader_charge_e": 1.1}, "N": {"coordination": 4.0, "bond_A": 1.889, "bader_charge_e": -2.48}, "O": {"coordination": 3.4, "bond_A": 1.898, "bader_charge_e": -1.73}}}, "r²SCAN": {"a_A": 3.112, "c_A": 4.989}, "PBEsol": {"a_A": 3.117, "c_A": 4.993}, "LDA": {"a_A": 3.092, "c_A": 4.954}, "gap_eV": {"r²SCAN+rVV10": 4.38, "r²SCAN": 4.4, "PBEsol": 3.68, "LDA": 3.95, "HSE06": 5.19}, "lowest_sites_found": [{"what": "O", "bonded_sites": ["Al", "Al", "Al", "Zn"], "nearest_dopant_A": 1.9}, {"what": "O", "bonded_sites": ["Al", "Al", "Al", "Zn"], "nearest_dopant_A": 1.9}]}, "layered hexagonal (held flat)": {"r²SCAN+rVV10": {"a_A": 3.294, "c_A": 4.153, "c_over_a": 1.261, "mean_u": 0.5, "least_and_most_buckling_of_a_column_A": [0.0, 0.0], "volume_per_cation_site_A3": 19.51, "by_element": {"Al": {"coordination": 4.7, "bond_A": 1.942, "bader_charge_e": 2.53}, "Zn": {"coordination": 4.8, "bond_A": 2.06, "bader_charge_e": 1.19}, "N": {"coordination": 4.7, "bond_A": 1.945, "bader_charge_e": -2.51}, "O": {"coordination": 4.0, "bond_A": 1.96, "bader_charge_e": -1.73}}}, "r²SCAN": {"a_A": 3.297, "c_A": 4.16}, "PBEsol": {"a_A": 3.305, "c_A": 4.161}, "LDA": {"a_A": 3.28, "c_A": 4.12}, "gap_eV": {"r²SCAN+rVV10": 3.8, "r²SCAN": 3.81, "PBEsol": 3.13, "LDA": 3.4, "HSE06": 4.56}, "last_filled_and_first_empty_levels'_shifts_from_the_wurtzite_phase_eV": {"HSE06": [0.98, 0.36]}}, "rock salt": {"search": "PET-MAD relaxed 171 starts, of which 171 kept this phase, and r²SCAN+rVV10 refined 18.", "r²SCAN+rVV10": {"a_A": 4.046, "volume_per_cation_site_A3": 16.56, "by_element": {"Al": {"coordination": 6.0, "bond_A": 2.018, "bader_charge_e": 2.55}, "Zn": {"coordination": 5.9, "bond_A": 2.104, "bader_charge_e": 1.22}, "N": {"coordination": 6.0, "bond_A": 2.019, "bader_charge_e": -2.52}, "O": {"coordination": 5.6, "bond_A": 2.063, "bader_charge_e": -1.76}}}, "r²SCAN": {"a_A": 4.051}, "PBEsol": {"a_A": 4.057}, "LDA": {"a_A": 4.022}, "gap_eV": {"r²SCAN+rVV10": 5.33, "r²SCAN": 5.32, "PBEsol": 4.35, "LDA": 4.49, "HSE06": 5.92}, "last_filled_and_first_empty_levels'_shifts_from_the_wurtzite_phase_eV": {"HSE06": [0.71, 1.44]}, "lowest_sites_found": [{"what": "O", "bonded_sites": ["Al", "Al", "Al", "Al", "Al", "Zn"], "nearest_dopant_A": 2.0}, {"what": "O", "bonded_sites": ["Al", "Al", "Al", "Al", "Al", "Zn"], "nearest_dopant_A": 2.0}]}, "zinc blende": {"search": "PET-MAD relaxed 171 starts, of which 171 kept this phase, and r²SCAN+rVV10 refined 14.", "r²SCAN+rVV10": {"a_A": 4.372, "volume_per_cation_site_A3": 20.89, "by_element": {"Al": {"coordination": 4.0, "bond_A": 1.887, "bader_charge_e": 2.5}, "Zn": {"coordination": 3.7, "bond_A": 1.996, "bader_charge_e": 1.08}, "N": {"coordination": 4.0, "bond_A": 1.889, "bader_charge_e": -2.47}, "O": {"coordination": 3.4, "bond_A": 1.897, "bader_charge_e": -1.72}}}, "r²SCAN": {"a_A": 4.377}, "PBEsol": {"a_A": 4.383}, "LDA": {"a_A": 4.348}, "gap_eV": {"r²SCAN+rVV10": 3.53, "r²SCAN": 3.57, "PBEsol": 2.88, "LDA": 2.92, "HSE06": 4.23}, "last_filled_and_first_empty_levels'_shifts_from_the_wurtzite_phase_eV": {"HSE06": [0.0, -0.96]}, "lowest_sites_found": [{"what": "O", "bonded_sites": ["Al", "Al", "Al", "Zn"], "nearest_dopant_A": 1.9}, {"what": "O", "bonded_sites": ["Al", "Al", "Al", "Zn"], "nearest_dopant_A": 1.9}]}}, "r²SCAN+rVV10_structure_of_the_wurtzite_phase": {"cell_A": [[9.325, 0.0, 0.0], [0.0, 10.767, 0.0], [0.0, 0.0, 9.965]], "fractional_positions": {"Al": "0.0011 0.0008 0.9997; 0.1667 0.2507 0.9994; 0.0013 0.1668 0.2499; 0.1667 0.4172 0.2495; 0.0008 0.9991 0.4994; 0.1673 0.2517 0.4991; 0.0008 0.1667 0.7490; 0.1672 0.4170 0.7491; 0.9999 0.4992 0.9993; 0.1678 0.7495 0.0000; 0.0036 0.6654 0.2503; 0.1673 0.9162 0.2498; 0.9989 0.4997 0.4995; 0.1658 0.7500 0.4998; 0.0010 0.6661 0.7506; 0.1673 0.9163 0.7514; 0.3336 0.0006 0.9992; 0.5004 0.2505 0.9996; 0.3331 0.1683 0.2498; 0.5011 0.4155 0.2493; 0.4995 0.2513 0.4996; 0.3337 0.1669 0.7512; 0.4999 0.4165 0.7496; 0.3340 0.5000 0.9996; 0.4998 0.7499 0.0010; 0.3329 0.6671 0.2493; 0.4995 0.9167 0.2451; 0.3342 0.5004 0.4988; 0.5015 0.7469 0.5019; 0.3332 0.6669 0.7495; 0.4995 0.9173 0.7533; 0.6670 0.0005 0.0003; 0.8340 0.2497 0.9996; 0.6668 0.1670 0.2491; 0.8328 0.4151 0.2496; 0.6699 0.0002 0.4998; 0.8335 0.2491 0.4994; 0.6663 0.1666 0.7492; 0.8338 0.4158 0.7496; 0.6673 0.4986 0.9994; 0.8344 0.7504 0.9946; 0.8359 0.9200 0.2502; 0.6679 0.4999 0.5017; 0.8342 0.7496 0.5034; 0.6670 0.6667 0.7493; 0.8340 0.9173 0.7504", "Zn": "0.3206 0.0072 0.5059; 0.6552 0.6592 0.2559", "N": "0.0007 0.0004 0.1897; 0.1658 0.2512 0.1895; 0.0004 0.1662 0.4406; 0.1658 0.4190 0.4400; 0.0001 0.9997 0.6905; 0.1671 0.2505 0.6903; 0.0006 0.1666 0.9396; 0.1669 0.4173 0.9400; 0.9986 0.5010 0.1900; 0.1657 0.7492 0.1897; 0.9979 0.6662 0.4390; 0.1577 0.9109 0.4363; 0.0000 0.5002 0.6902; 0.1664 0.7497 0.6907; 0.0002 0.6663 0.9416; 0.1662 0.9159 0.9425; 0.3337 0.0012 0.1919; 0.5007 0.2488 0.1894; 0.3341 0.1772 0.4363; 0.5018 0.4183 0.4405; 0.3342 0.9998 0.7034; 0.5003 0.2500 0.6905; 0.3334 0.1679 0.9421; 0.4997 0.4167 0.9394; 0.3337 0.5000 0.1906; 0.4912 0.7551 0.1881; 0.3344 0.6686 0.4406; 0.3338 0.5005 0.6896; 0.4997 0.7520 0.6910; 0.3338 0.6664 0.9396; 0.5018 0.9169 0.9430; 0.6680 0.9984 0.1917; 0.8347 0.2480 0.1904; 0.6657 0.1647 0.4400; 0.8332 0.4154 0.4407; 0.6660 0.9988 0.6887; 0.8333 0.2491 0.6899; 0.6672 0.1662 0.9401; 0.8346 0.4157 0.9394; 0.6681 0.4899 0.1860; 0.6688 0.6673 0.4537; 0.8327 0.9150 0.4390; 0.6672 0.4994 0.6926; 0.8351 0.7508 0.6938; 0.6678 0.6671 0.9420; 0.8335 0.9171 0.9417", "O": "0.5154 0.9089 0.4341; 0.8492 0.7582 0.1836"}}, "run_times": ["one phase's search with PET-MAD, and its r²SCAN+rVV10 relaxations in our DFT code, 6 runs (96 atoms): 442 to 1,228 s each on 8 vCPUs (AMD EPYC, AMD EPYC 9755, Intel Xeon).", "one route's r²SCAN+rVV10 relaxations and elastic bands in our DFT code, with starts and steps from PET-MAD (96 atoms): 608 s on 8 vCPUs (AMD EPYC 9755).", "r²SCAN+rVV10 single points in our DFT code, with a search for lower electronic states and Bader charges (96 atoms): 437 s on 8 vCPUs (Intel Xeon 6975P-C).", "the phases, bands and saddle relaxed again in r²SCAN, in our DFT code, with steps from PET-MAD (96 atoms): 280 s on 8 vCPUs (AMD EPYC 9755).", "r²SCAN single points in our DFT code, with a search for lower electronic states (96 atoms): 80 s on 8 vCPUs (AMD EPYC 9755).", "the phases, bands and saddle relaxed again in PBEsol, in our DFT code, with steps from PET-MAD (96 atoms): 273 s on 8 vCPUs (AMD EPYC 9755).", "PBEsol single points in our DFT code, with a search for lower electronic states (96 atoms): 57 s on 8 vCPUs (AMD EPYC 9755).", "the phases, bands and saddle relaxed again in LDA, in our DFT code, with steps from PET-MAD (96 atoms): 236 s on 8 vCPUs (AMD EPYC 9755).", "LDA single points in our DFT code, with a search for lower electronic states (96 atoms): 68 s on 8 vCPUs (AMD EPYC 9755).", "HSE06 single points in our DFT code, with a search for lower electronic states (96 atoms): 30 s on one H100."]}